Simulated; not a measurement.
{"formula": "AgMg2WO6", "space_group": "P1", "property": "orbital make-up of the electronic states", "method": {"name": "r²SCAN, with Löwdin's projections of the states", "program": "our DFT code", "known_error": "In our tests on 61 crystals, our DFT code and VASP agreed within 0.05 eV on a centre and 1 point on a share nine times in ten, but another choice of orbitals often changes a share by 10 to 60% of itself, and typically moves a centre by 0.1 eV, or by 0.3 for an early metal's d and 0.7 for a metal's p."}, "notes": ["Our DFT code projects the states on free atoms' orbitals, made orthogonal by Löwdin's method, and our own script averages over energy, so counts and shares are approximate.", "A shell's centre is the mean energy of the middle 80% of its filled states, over all its element's atoms, and its marks are the means around their 10% and 90% points. Its count includes its share of the bonds, so a formally empty shell has one too.", "What a shell has below the lowest energy that is counted, as in the 2s bands of N, O and F, is left out, so its count can be short.", "Energies are from the valence-band top, and states are counted down to −12 eV. A shell may have gaps between its marks, so its centre is a mean and needn't be a level. Weight in a distant band can pull a mark far out, and the centre too.", "The shares of the highest filled and the lowest empty state are means over any states that are degenerate with them. Those within 0.3 eV can differ, since a flatter band nearby can outweigh that state.", "The rest of the states lies in shells that aren't named, such as most elements' outer s, or in no orbital, as between the atoms. Most metals' empty p shells aren't projected on, so their neighbours' counts and shares take in part of that weight.", "These states are calculated without spin–orbit coupling, which would split W 5d.", "The remaining notes are on the crystal's structure and ground state.", "r²SCAN can choose the wrong magnetic order, or give one to a crystal that really has none."], "caution": "The crystal's structure or ground state is in some doubt; see the notes after the results.", "values": {"filled_shells": {"Ag 4d": {"electrons_per_atom": 9.5, "centre_eV": -2.94, "lower_mark_eV": -5.1, "upper_mark_eV": -0.9}, "W 5d": {"electrons_per_atom": 3.0, "centre_eV": -5.14, "lower_mark_eV": -6.1, "upper_mark_eV": -2.5}, "O 2p": {"electrons_per_atom": 5.1, "centre_eV": -3.18, "lower_mark_eV": -5.7, "upper_mark_eV": -1.1}}, "shares_within_0.3_eV_of_the_valence_band_top_percent": {"O 2p": 64, "Ag 4d": 31, "W 5d": 2, "the rest": 3}, "shares_within_0.3_eV_of_the_conduction_band_bottom_percent": {"O 2p": 52, "Ag 4d": 38, "W 5d": 6, "the rest": 4}, "shares_of_the_highest_filled_state_percent": {"O 2p": 67, "Ag 4d": 28, "W 5d": 1, "the rest": 3}, "shares_of_the_lowest_empty_state_percent": {"O 2p": 52, "Ag 4d": 37, "W 5d": 7, "the rest": 4}, "other_spins_edge_below_the_valence_band_top_eV": 0.05, "other_spins_edge_above_the_conduction_band_bottom_eV": 2.53, "top_and_bottom_have_opposite_spins": false}, "structure": {"cell": {"a": 5.146, "b": 5.293, "c": 5.548, "alpha": 62.98, "beta": 89.65, "gamma": 61.29}, "sites": [["Ag", "1a", 0, 0, 0], ["Mg", "1a", 0.28, 0.4323, 0.8562], ["Mg", "1a", 0.782, 0.4368, 0.3603], ["W", "1a", 0.4881, 0.0266, 0.4669], ["O", "1a", 0.0888, 0.2411, 0.1747], ["O", "1a", 0.2143, 0.2119, 0.6518], ["O", "1a", 0.4325, 0.4494, 0.1929], ["O", "1a", 0.5269, 0.6122, 0.6206], ["O", "1a", 0.664, 0.9146, 0.1799], ["O", "1a", 0.8561, 0.905, 0.6653]], "relaxed_in": "r²SCAN", "starting_structure": "a calculated one from the Materials Project"}, "ground_state": {"method": "r²SCAN", "program": "our DFT code", "energy_above_hull_meV_per_atom": 96, "magnetic_order": "ferromagnetic"}, "notes_on_the_results": {"notes": ["The remaining notes are on the crystal's structure and ground state.", "Learned potentials relaxed some other structures of this formula and put them higher, and DFT didn't calculate them, so one may still be lower.", "Without a U, the gap in r²SCAN of a compound with moments on an open d shell can be several times too narrow."]}, "run_times": {"this_property": ["Our DFT code, r²SCAN single point with density of states (10 atoms, 336 k-points, 2,184-point k-mesh for the density of states, spin-polarised): 2.6 min on 16 vCPUs (AMD EPYC)."]}}